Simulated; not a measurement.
{"material": "amorphous SiO₂/largely crystalline HfO₂ with an oxide layer of Dy, at 3.6×10¹⁴ cations/cm²", "family": "thinner and thicker dipole layers between amorphous silica and largely crystalline hafnia", "design": {"dopant": "Dy", "codopant": null, "share": 50, "cations": 4}, "added_cations_1e14_per_cm2": {"Dy": 3.63}, "method": "Learned potentials made this structure. NEP89 quenched the two films, and PET-MAD relaxed them, and then, with every mass set to 25 u, melted the middle of the stack at 5000 K, held it at 3200 K for 4.5 ps, cooled it to 1400 K in 9 ps and then to 100 K, and relaxed it. r²SCAN in our DFT code at 500 eV (PAW, Γ point, dipole correction) then relaxed it for up to 12 steps, towards 0.12 eV/Å. Atoms tagged 0 stayed where the potentials put them, and those tagged 2 moved as one body. The undoped stacks' and crystalline oxides' values were calculated beforehand in our DFT code, with the same PAW files. A threshold shift is the vacuum step of a blank, which is the same stack with a layer of HfO₂, less this stack's. The learned potential is poor for open 4f shells, so it melted Y in place of Dy, and only the DFT relaxation tells the two apart. There Dy is trivalent, with its 4f electrons held in the core, so their levels are left out of the gap. The blank's layer has as many cations as this one. What HSE06 adds to the blank is taken from a blank with eight. No cell was tested for whether bonds still join the silica to the hafnia.", "check_against_measurements": "At this dose the method failed its check. With La, Al and Y, mean shifts from the blank were 0.165 V off, where predicting no shift gives 0.166, though the three came out in the measured order. From the stack with no layer, which wasn't the check's zero, they were 0.05 V off. The measured values were interpolated or scaled from other doses, and the other elements and quantities are unchecked at this one. Measured with Dy alone, in other stacks: about −0.25 V from a 1 nm cap, of which an unknown share reached the interface (Van Elshocht et al., Journal of Vacuum Science and Technology B 27, 209, 2009).", "limits": "There is no silicon channel, gate metal or fixed charge, and the layer was put at the interface by hand. The potentials have no explicit long-range electrostatics. PET-MAD's energies favour large dipoles more than r²SCAN's do, so it probably exaggerates differences between layers. The slab's free faces can set its gap. The melt's height is fixed by an assumed volume for each oxide, which the added thickness mostly repeats.", "note": "This is one small glass. Its step scatters from glass to glass by 0.6 to 1.2 V, depending on the layer, so only the mean of many is a prediction. A state's shares are as our DFT code divides it among the atoms, and another division would give other shares.", "caution": "Some of these results are doubtful; see the notes after them.", "zero_of_the_shifts": "The blank only adds HfO₂ to HfO₂, which should shift nothing, yet its vacuum step lies 0.21 ± 0.05 V from that of the stack with no layer, for an unknown cause. So the zero of these shifts is unsure by about that much, and those from the blank were mostly more negative than the measured ones. This layer's mean shift is negative from the blank and positive from the stack with no layer, so the calculation doesn't show which way it moves a threshold.", "threshold_shift_of_all_cells_V": {"mean": -0.096, "standard_error": 0.072, "cells": 127, "mean_from_the_stack_with_no_layer": 0.116}, "r2SCAN": {"vacuum_step_hafnia_less_silica_eV": -0.878, "slab_gap_eV": 3.83, "highest_filled_state_shares": {"O": 0.95, "Si": 0.02, "Hf": 0.01, "Dy": 0.02}, "lowest_empty_state_shares": {"O": 0.39, "Si": 0.01, "Hf": 0.6, "Dy": 0.0}, "threshold_shift_V": 0.365, "largest_force_left_eV_per_angstrom": 0.093, "dopants": {"Dy": {"effective_coordination_number": 5.05, "oxygen_bond_angstrom": 2.243, "share_of_its_oxygens_on_Si": 0.47, "share_of_its_oxygens_on_Hf": 0.68}}, "Si_O_Si_bridges": 40, "oxygens_on_one_Si": 16, "O_O_bonds": 0}, "structure_from_the_learned_potentials": {"cell_angstrom": [10.5, 10.5, 28.0], "elements": "O O O Si O O Si O O Si Si Si O O Si Si O Si O Si O Si Si Si O O Si O Si O O O Si Si O O Si O O Si O O Si O O O O O O O O O O Si O Si Si O O Si O O O O O O O O Si O O O O Hf Hf O O O O O O O O Hf Hf O O Hf O O O Hf O O O O Hf Hf O O O O Hf O Hf O O O Hf O Hf Hf O O O O O Hf Hf Hf O O O Hf Hf O O Hf O Hf O O O Hf O Hf O O O O Hf O Hf O O Dy O O O Dy O Dy O Dy", "tags": "0110111100111100010000100000110111010111101111010000110011100111100010102121122122212112121111111122221112222122121112211221221112222211211222111111111111", "positions_angstrom": [[9.99, 1.163, 5.395], [7.202, 0.833, 10.993], [4.263, 7.219, 10.898], [6.334, 0.602, 7.185], [10.485, 8.189, 9.266], [9.668, 7.229, 11.496], [8.67, 3.482, 11.358], [0.497, 9.58, 11.34], [8.33, 4.993, 7.888], [7.31, 4.896, 9.152], [0.003, 1.879, 9.404], [4.342, 8.559, 10.052], [8.408, 9.161, 10.415], [10.059, 2.99, 10.582], [10.016, 8.405, 7.776], [2.273, 7.023, 7.005], [2.165, 5.665, 6.107], [8.248, 6.441, 11.562], [5.89, 4.426, 8.472], [10.462, 2.546, 6.184], [2.137, 4.033, 8.177], [7.879, 7.685, 5.962], [4.02, 4.349, 19.128], [8.198, 4.75, 6.271], [9.816, 9.944, 7.275], [5.176, 10.099, 6.633], [4.969, 8.501, 6.855], [7.59, 0.715, 6.167], [6.518, 2.664, 13.29], [7.435, 6.195, 10.13], [8.616, 7.689, 7.4], [4.784, 5.764, 19.042], [1.749, 4.27, 14.6], [9.915, 8.599, 10.704], [2.608, 6.528, 8.53], [7.639, 3.616, 10.101], [9.007, 10.452, 5.95], [0.18, 4.348, 14.212], [3.196, 4.667, 10.601], [7.964, 0.089, 9.804], [5.593, 1.251, 12.842], [3.49, 7.952, 6.411], [7.529, 8.144, 14.024], [7.32, 7.321, 12.55], [9.29, 0.851, 9.463], [6.81, 9.672, 13.174], [8.546, 9.016, 5.198], [1.996, 5.554, 15.667], [6.987, 0.029, 8.55], [0.841, 7.789, 7.055], [8.214, 6.169, 5.428], [1.482, 3.083, 5.824], [2.931, 9.469, 10.069], [6.185, 10.487, 11.896], [6.249, 7.796, 6.117], [5.566, 3.624, 7.073], [2.717, 5.104, 9.23], [8.749, 4.967, 12.037], [1.36, 1.126, 9.878], [2.477, 4.132, 6.592], [10.492, 2.224, 7.767], [8.034, 2.618, 12.614], [5.328, 9.618, 10.881], [2.354, 0.482, 12.358], [6.512, 8.804, 15.292], [5.664, 2.043, 7.385], [4.088, 3.887, 6.444], [4.992, 8.235, 8.444], [1.875, 10.43, 10.937], [6.736, 4.058, 6.024], [2.757, 4.517, 13.403], [9.41, 3.754, 5.841], [3.588, 0.401, 20.788], [9.08, 0.259, 18.642], [2.175, 5.658, 21.273], [2.369, 7.388, 17.522], [10.015, 6.9, 16.704], [8.796, 2.159, 22.752], [8.798, 9.155, 22.754], [5.056, 9.4, 18.821], [1.06, 0.408, 20.987], [6.311, 3.91, 20.988], [0.738, 9.159, 22.799], [5.936, 6.317, 15.934], [10.092, 0.408, 22.38], [10.13, 1.984, 18.659], [2.478, 4.885, 18.855], [2.176, 9.158, 21.273], [2.577, 9.305, 19.194], [8.797, 5.66, 22.755], [1.966, 2.797, 15.387], [9.108, 3.873, 18.67], [0.207, 3.981, 17.155], [4.724, 3.033, 18.476], [7.809, 5.525, 19.205], [2.277, 1.961, 19.11], [8.898, 7.203, 18.653], [6.36, 2.773, 17.121], [8.839, 7.402, 20.795], [3.546, 9.156, 22.746], [8.84, 0.403, 20.796], [0.737, 2.159, 22.8], [10.08, 9.15, 16.07], [3.95, 9.944, 14.693], [1.176, 5.779, 17.541], [6.312, 0.41, 20.987], [3.586, 3.905, 20.79], [1.058, 3.908, 20.985], [4.839, 7.408, 22.374], [5.639, 0.671, 16.847], [7.428, 9.159, 21.28], [2.174, 2.159, 21.272], [10.101, 9.065, 18.223], [5.985, 2.158, 22.801], [8.986, 8.724, 14.445], [5.806, 4.011, 12.914], [8.116, 3.83, 16.888], [4.839, 0.407, 22.373], [10.092, 3.907, 22.379], [1.193, 2.074, 17.259], [10.288, 5.71, 19.03], [1.061, 7.407, 20.986], [6.312, 7.41, 20.989], [3.908, 7.694, 18.744], [4.839, 3.908, 22.374], [5.986, 5.658, 22.802], [7.34, 7.317, 17.356], [5.726, 0.159, 14.809], [8.192, 10.304, 16.903], [7.426, 2.159, 21.279], [3.544, 2.156, 22.743], [3.546, 5.659, 22.744], [0.739, 5.657, 22.799], [10.091, 7.407, 22.379], [2.728, 0.711, 16.893], [6.536, 9.172, 17.449], [3.588, 7.404, 20.788], [7.541, 2.243, 18.924], [7.585, 6.542, 14.798], [8.836, 3.906, 20.796], [7.427, 5.659, 21.281], [5.986, 9.16, 22.801], [3.615, 0.467, 18.615], [4.648, 6.621, 14.434], [6.547, 2.188, 14.895], [3.059, 7.765, 15.419], [7.699, 9.167, 19.191], [0.175, 0.643, 16.242], [4.824, 7.769, 16.898], [2.061, 0.548, 14.527], [5.622, 4.462, 16.394], [9.214, 5.135, 15.406], [1.286, 8.998, 15.072], [4.325, 5.522, 12.42]]}, "structure_after_r2SCAN": {"cell_angstrom": [10.5, 10.5, 28.0], "elements": "O O O Si O O Si O O Si Si Si O O Si Si O Si O Si O Si Si Si O O Si O Si O O O Si Si O O Si O O Si O O Si O O O O O O O O O O Si O Si Si O O Si O O O O O O O O Si O O O O Hf Hf O O O O O O O O Hf Hf O O Hf O O O Hf O O O O Hf Hf O O O O Hf O Hf O O O Hf O Hf Hf O O O O O Hf Hf Hf O O O Hf Hf O O Hf O Hf O O O Hf O Hf O O O O Hf O Hf O O Dy O O O Dy O Dy O Dy", "tags": "0110111100111100010000100000110111010111101111010000110011100111100010102121122122212112121111111122221112222122121112211221221112222211211222111111111111", "positions_angstrom": [[9.99, 1.163, 5.395], [7.145, 0.906, 10.904], [4.216, 7.258, 10.867], [6.334, 0.602, 7.185], [10.452, 8.183, 9.272], [9.644, 7.254, 11.498], [8.72, 3.504, 11.342], [0.514, 9.61, 11.306], [8.33, 4.993, 7.888], [7.31, 4.896, 9.152], [0.012, 1.906, 9.387], [4.294, 8.57, 9.987], [8.412, 9.215, 10.432], [10.105, 3.037, 10.552], [10.016, 8.405, 7.776], [2.273, 7.023, 7.005], [2.165, 5.665, 6.107], [8.225, 6.46, 11.497], [5.89, 4.426, 8.472], [10.462, 2.546, 6.184], [2.137, 4.033, 8.177], [7.879, 7.685, 5.962], [4.033, 4.283, 18.75], [8.198, 4.75, 6.271], [9.816, 9.944, 7.275], [5.176, 10.099, 6.633], [4.969, 8.501, 6.855], [7.59, 0.715, 6.167], [6.563, 2.639, 13.176], [7.438, 6.218, 10.069], [8.616, 7.689, 7.4], [4.76, 5.716, 18.671], [1.752, 4.196, 14.236], [9.908, 8.629, 10.71], [2.608, 6.528, 8.53], [7.67, 3.633, 10.099], [9.007, 10.452, 5.95], [0.199, 4.174, 13.79], [3.49, 4.571, 10.431], [7.971, 0.127, 9.79], [5.55, 1.299, 12.727], [3.49, 7.952, 6.411], [7.498, 8.13, 13.829], [7.205, 7.34, 12.373], [9.292, 0.894, 9.471], [6.769, 9.703, 12.985], [8.546, 9.016, 5.198], [1.895, 5.54, 15.248], [6.987, 0.029, 8.55], [0.841, 7.789, 7.055], [8.214, 6.169, 5.428], [1.482, 3.083, 5.824], [2.86, 9.422, 9.915], [6.109, 10.545, 11.761], [6.249, 7.796, 6.117], [5.566, 3.624, 7.073], [2.803, 5.089, 9.187], [8.724, 4.998, 12.023], [1.366, 1.129, 9.788], [2.477, 4.132, 6.592], [10.492, 2.224, 7.767], [8.11, 2.585, 12.568], [5.229, 9.7, 10.759], [2.472, 0.503, 12.165], [6.496, 8.765, 15.059], [5.664, 2.043, 7.385], [4.088, 3.887, 6.444], [4.992, 8.235, 8.444], [1.889, 10.425, 10.81], [6.736, 4.058, 6.024], [2.822, 4.446, 13.096], [9.41, 3.754, 5.841], [3.636, 0.373, 20.418], [9.108, 0.289, 18.265], [2.223, 5.63, 20.903], [2.37, 7.324, 17.163], [10.009, 6.864, 16.352], [8.844, 2.132, 22.383], [8.846, 9.127, 22.384], [5.093, 9.325, 18.592], [1.108, 0.381, 20.618], [6.359, 3.882, 20.618], [0.786, 9.131, 22.43], [5.973, 6.277, 15.716], [10.14, 0.38, 22.01], [10.184, 2.001, 18.362], [2.491, 4.728, 18.388], [2.224, 9.13, 20.904], [2.607, 9.284, 18.811], [8.845, 5.632, 22.385], [2.009, 2.771, 15.089], [9.146, 3.869, 18.308], [0.178, 3.953, 16.759], [4.764, 2.949, 18.169], [7.844, 5.488, 18.832], [2.344, 1.927, 18.756], [8.943, 7.184, 18.296], [6.392, 2.756, 16.826], [8.887, 7.375, 20.426], [3.594, 9.128, 22.376], [8.888, 0.376, 20.427], [0.785, 2.131, 22.431], [10.097, 9.122, 15.752], [3.954, 9.868, 14.433], [1.191, 5.726, 17.162], [6.36, 0.383, 20.618], [3.634, 3.877, 20.42], [1.106, 3.88, 20.615], [4.887, 7.38, 22.005], [5.536, 0.6, 16.666], [7.476, 9.131, 20.911], [2.222, 2.131, 20.903], [10.099, 9.044, 17.855], [6.033, 2.13, 22.431], [8.967, 8.726, 14.149], [5.936, 4.023, 12.809], [8.126, 3.834, 16.536], [4.887, 0.379, 22.004], [10.14, 3.88, 22.009], [1.232, 2.067, 16.964], [10.333, 5.683, 18.671], [1.109, 7.38, 20.617], [6.361, 7.382, 20.62], [3.9, 7.678, 18.399], [4.887, 3.88, 22.004], [6.034, 5.63, 22.432], [7.34, 7.304, 17.078], [5.696, 0.122, 14.622], [8.136, 10.346, 16.574], [7.474, 2.131, 20.91], [3.592, 2.128, 22.374], [3.594, 5.632, 22.375], [0.787, 5.629, 22.43], [10.14, 7.379, 22.009], [2.743, 0.685, 16.557], [6.545, 9.154, 17.203], [3.636, 7.376, 20.418], [7.596, 2.194, 18.572], [7.613, 6.522, 14.57], [8.885, 3.879, 20.427], [7.475, 5.631, 20.912], [6.034, 9.132, 22.431], [3.71, 0.452, 18.241], [4.693, 6.582, 14.209], [6.572, 2.131, 14.756], [3.07, 7.729, 15.095], [7.765, 9.162, 18.848], [0.165, 0.626, 16.007], [4.824, 7.765, 16.594], [2.083, 0.525, 14.297], [5.599, 4.424, 16.133], [9.277, 5.058, 15.03], [1.287, 8.99, 14.764], [4.444, 5.497, 12.27]]}, "notes_on_the_results": {"known_limit": "Where our DFT code holds a lanthanide's 4f shell in the core, it uses pslibrary's PAW files with an added f projector. That projector was set by agreement with VASP, so a repeat in VASP isn't wholly independent. "}, "run_times": ["melt and quench of 2 cells with the learned potential PET-MAD, 64 runs (154 atoms): 2,453 to 8,651 s each on 4 vCPUs (AMD EPYC, Intel Xeon).", "r²SCAN relaxation in our DFT code, 128 runs (154 atoms): 119 to 1,497 s each on 16 vCPUs (AMD EPYC, Intel Xeon).", "HSE06 single point in our DFT code, 4 runs (154 atoms): 420 to 805 s each on 16 vCPUs (AMD EPYC, Intel Xeon)."]}